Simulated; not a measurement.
{"material": "amorphous SiO₂/largely crystalline HfO₂ with an oxide layer of 50% Dy and 50% Ta", "family": "dipole layers between amorphous silica and largely crystalline hafnia", "design": {"dopant": "Ta", "codopant": "Dy", "share": 50}, "added_cations_1e14_per_cm2": {"Dy": 3.63, "Ta": 3.63}, "method": "Learned potentials made this structure. NEP89 quenched the two films, and PET-MAD relaxed them, and then, with every mass set to 25 u, melted the middle of the stack at 5000 K, held it at 3200 K for 4.5 ps, cooled it to 1400 K in 9 ps and then to 100 K, and relaxed it. r²SCAN in our DFT code at 500 eV (PAW, Γ point, dipole correction) then relaxed it for up to 12 steps, towards 0.12 eV/Å. Atoms tagged 0 stayed where the potentials put them, and those tagged 2 moved as one body. The undoped stacks' and crystalline oxides' values were calculated beforehand in our DFT code, with the same PAW files. A threshold shift is the vacuum step of a blank, which is the same stack with a layer of HfO₂, less this stack's. The learned potential is poor for open 4f shells, so it melted Y in place of Dy, and only the DFT relaxation tells the two apart. There Dy is trivalent, with its 4f electrons held in the core, so their levels are left out of the gap.", "check_against_measurements": "This method missed its check: for six elements, differences between mean shifts were 0.32 V off, where 0.25 was allowed and predicting no change gives 0.44. That supports a large change's direction, and not its size. The other quantities are unchecked. Measured with Dy alone, in other stacks: about −0.25 V from a 1 nm cap, of which an unknown share reached the interface (Van Elshocht et al., Journal of Vacuum Science and Technology B 27, 209, 2009).", "limits": "There is no silicon channel, gate metal or fixed charge, and the layer was put at the interface by hand. The potentials have no explicit long-range electrostatics. PET-MAD's energies favour large dipoles more than r²SCAN's do, so it probably exaggerates differences between layers. The slab's free faces can set its gap. The melt's height is fixed by an assumed volume for each oxide, which the added thickness mostly repeats.", "note": "This is one small glass. Its step scatters from glass to glass by 0.6 to 1.2 V, depending on the layer, so only the mean of many is a prediction. A state's shares are as our DFT code divides it among the atoms, and another division would give other shares.", "caution": "Some of these results are doubtful; see the notes after them.", "zero_of_the_shifts": "The blank only adds HfO₂ to HfO₂, which should shift nothing, yet its vacuum step lies 0.26 ± 0.05 V from that of the stack with no layer, for an unknown cause. So the zero of these shifts is unsure by about that much, and those from the blank were mostly more negative than the measured ones. This layer's mean shift is negative from the blank and positive from the stack with no layer, so the calculation doesn't show which way it moves a threshold.", "threshold_shift_of_all_cells_V": {"mean": -0.116, "standard_error": 0.074, "cells": 128, "mean_from_the_stack_with_no_layer": 0.149}, "r2SCAN": {"vacuum_step_hafnia_less_silica_eV": -1.764, "slab_gap_eV": 4.289, "highest_filled_state_shares": {"Si": 0.02, "O": 0.95, "Hf": 0.01, "Ta": 0.0, "Dy": 0.01}, "lowest_empty_state_shares": {"Si": 0.0, "O": 0.38, "Hf": 0.55, "Ta": 0.06, "Dy": 0.0}, "threshold_shift_V": 0.372, "largest_force_left_eV_per_angstrom": 0.094, "dopants": {"Dy": {"effective_coordination_number": 5.65, "oxygen_bond_angstrom": 2.292, "share_of_its_oxygens_on_Si": 0.4, "share_of_its_oxygens_on_Hf": 0.5}, "Ta": {"effective_coordination_number": 4.83, "oxygen_bond_angstrom": 1.914, "share_of_its_oxygens_on_Si": 0.2, "share_of_its_oxygens_on_Hf": 0.65}}, "Si_O_Si_bridges": 42, "oxygens_on_one_Si": 12, "O_O_bonds": 0}, "structure_from_the_learned_potentials": {"cell_angstrom": [10.5, 10.5, 29.0], "elements": "Si O O O O O O O O O Si Si O Si O O O O O Si O O Si Si Si O O Si O O O O O Si Si Si Si O O O Si O Si O O Si O Si O O O O O O O Si Si O O Si O Si Si O O Si O O O O O Si Hf Hf O Hf Hf O O O Hf O Hf O O O O O O O O O O O Hf Hf O O O O O O O O O O O Hf O O O Hf O Hf Hf O Hf O O Hf O Hf Hf O O Hf O O Hf O O Hf Hf O Hf O O O Hf O Hf O O Hf O O O O Ta Dy Dy Dy O O O Ta O O Dy Ta O O O Ta O O O O", "tags": "010010000000111110100001100110100011110101010110101010110010011000011110111212122212222222211122112221121221121212111212122211122111212111121221111111111111111111111111", "positions_angstrom": [[1.001, 0.464, 6.131], [0.782, 9.08, 9.769], [0.733, 9.462, 5.505], [10.414, 1.648, 5.79], [2.995, 7.731, 10.372], [9.079, 9.995, 8.469], [3.467, 5.588, 7.344], [7.79, 6.24, 5.143], [2.524, 7.428, 5.518], [0.857, 7.606, 7.456], [3.625, 1.691, 6.595], [9.263, 5.832, 5.726], [7.129, 3.478, 12.354], [4.698, 10.046, 14.146], [10.472, 10.022, 12.691], [8.476, 6.24, 11.692], [0.603, 2.089, 12.744], [1.061, 4.887, 7.693], [8.729, 1.392, 12.157], [0.24, 6.236, 8.086], [2.949, 3.075, 7.082], [9.174, 3.035, 7.823], [0.988, 7.881, 5.854], [9.11, 5.372, 10.461], [2.895, 4.113, 11.216], [4.939, 6.402, 5.195], [7.831, 2.153, 5.765], [10.281, 0.922, 11.951], [10.342, 6.124, 9.689], [4.55, 7.909, 7.275], [4.753, 1.267, 10.326], [6.599, 3.22, 7.823], [0.977, 0.293, 7.737], [2.572, 4.368, 7.956], [8.201, 2.72, 11.43], [0.064, 10.359, 9.045], [0.693, 3.664, 13.152], [7.517, 9.087, 10.363], [10.41, 6.859, 5.134], [5.048, 8.019, 11.922], [3.802, 6.824, 6.31], [7.69, 2.315, 9.973], [9.294, 2.764, 6.199], [7.981, 4.889, 9.394], [5.089, 1.95, 5.927], [4.606, 7.994, 10.369], [2.764, 4.152, 9.567], [7.906, 3.385, 8.8], [2.611, 10.38, 11.166], [3.947, 0.714, 7.828], [5.356, 0.872, 19.361], [9.305, 6.053, 7.35], [0.009, 0.922, 10.311], [6.349, 5.993, 7.305], [3.892, 5.192, 11.826], [3.7, 1.066, 11.544], [7.565, 9.588, 8.799], [6.233, 4.165, 5.368], [9.406, 3.874, 11.163], [6.339, 5.727, 5.698], [6.504, 0.295, 8.573], [4.968, 0.339, 9.023], [1.948, 8.906, 10.862], [2.498, 0.951, 5.683], [7.126, 8.416, 7.78], [6.422, 2.822, 6.236], [9.533, 4.225, 5.474], [1.467, 4.49, 12.003], [5.538, 6.972, 9.542], [3.11, 2.558, 11.696], [4.662, 9.365, 9.549], [5.906, 7.376, 8.01], [1.97, 3.853, 19.525], [9.181, 2.906, 19.738], [8.31, 6.972, 19.079], [8.856, 7.202, 23.438], [5.411, 9.238, 19.605], [1.852, 8.456, 21.853], [3.129, 2.141, 19.764], [1.855, 0.481, 22.048], [3.605, 9.868, 22.337], [5.355, 8.456, 21.855], [7.536, 3.092, 16.987], [0.108, 6.052, 23.861], [3.605, 3.245, 23.808], [8.855, 5.729, 22.052], [0.105, 8.492, 23.81], [5.353, 3.205, 21.852], [7.101, 3.244, 23.808], [7.104, 8.494, 23.813], [3.606, 0.805, 23.862], [7.822, 2.011, 18.749], [3.794, 4.473, 20.165], [0.003, 5.994, 16.744], [3.605, 4.617, 22.337], [0.105, 9.867, 22.34], [1.404, 6.842, 14.339], [2.844, 7.854, 17.161], [0.106, 3.244, 23.806], [7.104, 0.805, 23.866], [1.855, 3.207, 21.852], [7.249, 9.571, 20.233], [0.095, 4.543, 20.18], [3.606, 6.054, 23.864], [3.362, 9.52, 20.095], [8.854, 8.456, 21.855], [5.357, 0.48, 22.048], [9.107, 8.968, 19.497], [3.292, 0.56, 17.754], [5.354, 5.731, 22.049], [1.877, 5.873, 18.743], [7.104, 9.867, 22.342], [6.313, 5.016, 17.308], [1.856, 7.201, 23.435], [2.518, 9.746, 16.28], [5.827, 9.602, 17.628], [6.609, 5.98, 18.987], [8.854, 0.48, 22.053], [6.843, 1.244, 16.3], [5.356, 1.952, 23.435], [5.159, 7.285, 19.224], [8.855, 1.952, 23.437], [5.354, 7.202, 23.438], [7.103, 6.055, 23.862], [0.776, 9.269, 15.355], [8.006, 4.912, 13.321], [7.259, 4.329, 15.172], [0.106, 0.804, 23.862], [1.856, 1.954, 23.435], [0.227, 7.641, 19.491], [0.098, 10.166, 20.271], [1.844, 0.54, 19.456], [7.104, 4.618, 22.337], [0.513, 2.147, 19.26], [0.106, 4.617, 22.336], [1.46, 1.086, 15.999], [1.434, 9.567, 18.158], [9.456, 2.654, 16.308], [10.092, 5.928, 18.585], [1.858, 5.732, 22.045], [2.181, 7.902, 19.091], [3.601, 8.495, 23.807], [8.854, 3.206, 21.853], [5.081, 2.844, 19.801], [5.358, 2.815, 17.755], [9.837, 4.347, 13.694], [8.879, 9.462, 17.684], [4.185, 5.922, 15.17], [0.31, 8.4, 13.83], [3.348, 6.878, 13.078], [2.082, 5.935, 16.27], [7.266, 8.258, 12.345], [4.351, 0.364, 15.566], [6.756, 4.368, 20.169], [6.233, 9.52, 14.091], [0.803, 2.737, 16.134], [1.803, 3.677, 17.434], [8.963, 8.145, 14.01], [7.547, 9.425, 16.043], [6.036, 5.925, 15.527], [6.647, 6.392, 13.75], [1.518, 3.666, 14.625], [1.534, 8.138, 12.236], [5.18, 0.908, 17.345], [4.399, 0.568, 12.917], [3.527, 8.919, 14.394], [8.773, 4.318, 18.339], [6.668, 7.435, 16.309]]}, "structure_after_r2SCAN": {"cell_angstrom": [10.5, 10.5, 29.0], "elements": "Si O O O O O O O O O Si Si O Si O O O O O Si O O Si Si Si O O Si O O O O O Si Si Si Si O O O Si O Si O O Si O Si O O O O O O O Si Si O O Si O Si Si O O Si O O O O O Si Hf Hf O Hf Hf O O O Hf O Hf O O O O O O O O O O O Hf Hf O O O O O O O O O O O Hf O O O Hf O Hf Hf O Hf O O Hf O Hf Hf O O Hf O O Hf O O Hf Hf O Hf O O O Hf O Hf O O Hf O O O O Ta Dy Dy Dy O O O Ta O O Dy Ta O O O Ta O O O O", "tags": "010010000000111110100001100110100011110101010110101010110010011000011110111212122212222222211122112221121221121212111212122211122111212111121221111111111111111111111111", "positions_angstrom": [[1.001, 0.464, 6.131], [0.816, 9.127, 9.769], [0.733, 9.462, 5.505], [10.414, 1.648, 5.79], [3.063, 7.815, 10.443], [9.079, 9.995, 8.469], [3.467, 5.588, 7.344], [7.79, 6.24, 5.143], [2.524, 7.428, 5.518], [0.857, 7.606, 7.456], [3.625, 1.691, 6.595], [9.263, 5.832, 5.726], [7.065, 3.518, 12.402], [4.851, 10.184, 14.013], [10.438, 10.074, 12.616], [8.504, 6.356, 11.629], [0.563, 2.162, 12.676], [1.061, 4.887, 7.693], [8.69, 1.434, 12.17], [0.24, 6.236, 8.086], [2.949, 3.075, 7.082], [9.174, 3.035, 7.823], [0.988, 7.881, 5.854], [9.098, 5.424, 10.432], [2.894, 4.182, 11.203], [4.939, 6.402, 5.195], [7.831, 2.153, 5.765], [10.246, 0.986, 11.907], [10.36, 6.136, 9.688], [4.55, 7.909, 7.275], [4.741, 1.41, 10.229], [6.599, 3.22, 7.823], [0.977, 0.293, 7.737], [2.572, 4.368, 7.956], [8.114, 2.752, 11.466], [0.058, 10.38, 9.036], [0.71, 3.72, 13.119], [7.528, 9.122, 10.353], [10.41, 6.859, 5.134], [5.165, 8.086, 11.932], [3.802, 6.824, 6.31], [7.677, 2.344, 9.991], [9.294, 2.764, 6.199], [7.993, 4.9, 9.373], [5.089, 1.95, 5.927], [4.68, 8.064, 10.395], [2.778, 4.169, 9.559], [7.906, 3.385, 8.8], [2.625, 10.5, 11.131], [3.947, 0.714, 7.828], [5.598, 1.227, 19.091], [9.305, 6.053, 7.35], [-0.031, 0.975, 10.27], [6.349, 5.993, 7.305], [3.878, 5.274, 11.806], [3.734, 1.176, 11.47], [7.565, 9.588, 8.799], [6.233, 4.165, 5.368], [9.295, 3.961, 11.257], [6.339, 5.727, 5.698], [6.504, 0.295, 8.573], [4.978, 0.388, 9.01], [1.997, 9.011, 10.854], [2.498, 0.951, 5.683], [7.126, 8.416, 7.78], [6.422, 2.822, 6.236], [9.533, 4.225, 5.474], [1.44, 4.539, 11.935], [5.552, 7.011, 9.549], [3.132, 2.643, 11.72], [4.682, 9.436, 9.592], [5.906, 7.376, 8.01], [2.301, 4.249, 19.311], [9.458, 3.327, 19.502], [8.578, 7.419, 18.88], [9.168, 7.661, 23.188], [5.693, 9.656, 19.41], [2.164, 8.915, 21.604], [3.443, 2.534, 19.508], [2.167, 0.941, 21.798], [3.917, 10.327, 22.088], [5.666, 8.915, 21.606], [7.69, 3.386, 16.838], [0.42, 6.511, 23.612], [3.916, 3.704, 23.559], [9.167, 6.189, 21.802], [0.417, 8.951, 23.56], [5.665, 3.665, 21.602], [7.413, 3.703, 23.558], [7.416, 8.954, 23.563], [3.918, 1.264, 23.612], [7.746, 2.656, 18.832], [4.132, 4.862, 19.906], [0.247, 6.539, 16.668], [3.917, 5.076, 22.087], [0.417, 10.326, 22.09], [1.535, 6.998, 14.309], [3.136, 8.18, 17.077], [0.417, 3.703, 23.557], [7.416, 1.264, 23.617], [2.167, 3.666, 21.602], [7.548, 10.019, 20.0], [0.375, 4.888, 19.969], [3.918, 6.514, 23.615], [3.654, 9.964, 19.901], [9.166, 8.916, 21.606], [5.669, 0.94, 21.798], [9.403, 9.378, 19.303], [3.525, 0.838, 17.558], [5.666, 6.19, 21.799], [2.143, 6.267, 18.634], [7.416, 10.326, 22.092], [6.464, 5.232, 17.222], [2.168, 7.661, 23.186], [2.719, 9.983, 16.155], [6.068, 9.895, 17.419], [6.846, 6.494, 18.691], [9.166, 0.939, 21.803], [7.116, 1.513, 16.17], [5.667, 2.411, 23.186], [5.366, 7.707, 19.072], [9.167, 2.412, 23.187], [5.666, 7.661, 23.188], [7.415, 6.514, 23.612], [0.977, 9.535, 15.219], [8.087, 4.984, 13.205], [7.355, 4.518, 15.086], [0.417, 1.264, 23.613], [2.168, 2.413, 23.186], [0.494, 8.018, 19.443], [0.372, 10.638, 20.041], [2.139, 0.954, 19.194], [7.415, 5.077, 22.087], [0.77, 2.547, 18.866], [0.418, 5.077, 22.087], [1.586, 1.316, 16.084], [1.676, 9.854, 18.034], [9.614, 2.881, 16.3], [10.324, 6.343, 18.477], [2.17, 6.191, 21.796], [2.449, 8.284, 19.034], [3.913, 8.954, 23.558], [9.166, 3.665, 21.604], [5.479, 3.241, 19.512], [5.479, 3.097, 17.439], [9.899, 4.473, 13.699], [9.135, 9.88, 17.501], [4.374, 6.173, 15.073], [0.403, 8.53, 13.835], [3.41, 7.007, 13.013], [2.34, 6.267, 16.261], [7.381, 8.382, 12.347], [4.534, 0.606, 15.362], [7.061, 4.976, 19.961], [6.385, 9.662, 14.006], [0.969, 2.976, 16.178], [2.11, 4.119, 17.231], [9.048, 8.332, 14.111], [7.792, 9.609, 15.899], [6.207, 6.148, 15.466], [6.857, 6.566, 13.714], [1.585, 3.684, 14.535], [1.588, 8.275, 12.24], [5.394, 1.199, 17.091], [4.562, 0.641, 12.746], [3.68, 9.083, 14.309], [9.086, 4.688, 18.102], [6.896, 7.599, 16.38]]}, "notes_on_the_results": {"known_limit": "Where our DFT code holds a lanthanide's 4f shell in the core, it uses pslibrary's PAW files with an added f projector. That projector was set by agreement with VASP, so a repeat in VASP isn't wholly independent. "}, "run_times": ["melt and quench of 2 cells with the learned potential PET-MAD, 64 runs (168 atoms): 2,017 to 6,355 s each on 4 vCPUs (AMD EPYC, Intel Xeon).", "r²SCAN relaxation in our DFT code, 128 runs (168 atoms): 111 to 1,017 s each on 16 vCPUs (AMD EPYC, Intel Xeon).", "HSE06 single point in our DFT code, 4 runs (168 atoms): 610 to 1,222 s each on 16 vCPUs (AMD EPYC, Intel Xeon)."]}